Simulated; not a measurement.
{"formula": "Ba3Bi2(PO4)4", "space_group": "C2/c", "property": "point defect", "of": {"defect": "Pb on Bi's site"}, "method": {"name": "r²SCAN supercell at one k-point, searched from several starting structures in PBEsol, corrected for its size, and set against HSE06's band edges", "program": "VASP 6.6.1, with our DFT code for the band edges and the permittivity, and pydefect 0.10.1 for the correction", "known_error": "Twenty-four acceptors' levels were 0.26 eV from measured ones on average, and mostly too deep, and localised holes were up to 0.8 eV too deep; formation energies were 0.5 eV off for Schottky and Frenkel pairs, nearly all in halides, and a like calculation of neutral oxygen vacancies was 0.8 eV off."}, "notes": ["Charges from +1 to −1 were calculated, in a supercell of 100 atoms whose images lie 11.1 Å apart. There, at one mean-value k-point, away from Γ, VASP relaxed nine defect structures with PBEsol, and then, with r²SCAN, the best at each charge that the defect held. A relaxation stops, often at its first step in the second functional, once it is predicted to gain under 4 meV more in the first or 8 meV in the second, and that gain is counted. One that runs out of steps may have up to 50 meV left. The size correction (after Kumagai and Oba) uses a static permittivity of 9 to 26 by axis.", "Spin–orbit coupling is left out, and could move a level in the 6p shell of Pb by half an eV or more, though hardly one in its 6s shell.", "Only the nearest neighbours are listed, so longer bonds may be left out. In such a compound of Bi, HSE06's gap may be too wide as well as too narrow, and the levels' depths err with it. The edges' error also passes into the formation energies of charged states, and of those with a shallow or localised carrier.", "The remaining notes are on the crystal's structure and ground state.", "With spin–orbit coupling a gap in r²SCAN is usually too narrow, so it needn't be nearer the real one than the gap without."], "caution": "Some of these results are doubtful; see the notes after them.", "values": {"host_band_gap_eV": 5.54, "stable_charges": [1, 0, -1], "transition_levels": [{"charges": "+1/0", "above_valence_band_eV": null, "below_conduction_band_eV": null}, {"charges": "0/-1", "above_valence_band_eV": null, "below_conduction_band_eV": null}], "formation_energy_with_fermi_level_at_valence_band_top_eV": {"+1": 0.13, "0": null, "-1": 2.35}, "formation_energy_with_fermi_level_in_mid_gap_eV": -0.42, "growth_for_these_energies": {"favours_the_defect": "most", "chemical_potentials_from_elements_at_0_K_eV": {"Pb": -1.97, "Bi": -2.19}, "in_equilibrium_with": ["O₂ gas at 1000 K and 1 bar", "solid Ba₃(PO₄)₂ from the Materials Project", "solid Ba₂P₂O₇ from the Materials Project", "solid Pb₃(PO₄)₂ from the Materials Project"]}, "unpaired_electrons": {"+1": 0, "0": 1, "-1": 0}}, "structure": {"cell": {"a": 20.474, "b": 8.804, "c": 8.739, "beta": 109.99}, "sites": [["Ba", "4e", 0, 0.0548, 0.25], ["Ba", "8f", 0.2166, 0.0622, 0.7744], ["Bi", "8f", 0.0812, 0.4418, 0.6843], ["P", "8f", 0.1112, 0.2127, 0.9876], ["P", "8f", 0.1447, 0.3061, 0.4508], ["O", "8f", 0.0651, 0.319, 0.4031], ["O", "8f", 0.0737, 0.0889, 0.0467], ["O", "8f", 0.0795, 0.3736, -0.0034], ["O", "8f", 0.0949, 0.1934, 0.7987], ["O", "8f", 0.1695, 0.4263, 0.3517], ["O", "8f", 0.1733, 0.358, 0.6347], ["O", "8f", 0.1708, 0.1485, 0.4386], ["O", "8f", 0.1896, 0.2079, 0.0731]], "relaxed_in": "r²SCAN", "starting_structure": "a measured one from the Crystallography Open Database"}, "ground_state": {"method": "r²SCAN", "program": "our DFT code", "energy_above_hull_meV_per_atom": 0, "magnetic_order": "none"}, "notes_on_the_results": {"notes": ["Aligned by the mean electrostatic potential, HSE06's valence-band top lies 0.80 eV below r²SCAN's, and its conduction-band bottom 0.26 eV above r²SCAN's, whose gap is 4.48 eV with the supercell's settings. These values leave out spin–orbit coupling, which narrows the ground state's gap by 0.78 eV. Unless it is said below, a deep level stays put while those edges move, so its depth changes by that edge's shift.", "At a charge of −1, it has 5 O at 2.35 to 2.85 Å, where Bi had 6 O at 2.20 to 2.81 Å (of which 1 O is now 2.91 Å away). At a charge of +1, it has 6 O at 2.17 to 2.31 Å, where Bi had 5 O at 2.20 to 2.60 Å, and lies 0.3 Å off the site, and 2 O atoms have moved 0.7 Å towards the defect's site. At a charge of 0 the defect has the localised hole. It is shared by two O, which close from 2.41 to 2.23 Å and hold 44% of its orbital each.", "The following capture's numbers are only for information, and aren't settled, since the energy of one of its two charges isn't. At a charge of 0 the defect can capture an electron from the conduction-band bottom, which frees 4.36 eV. The atoms then move, by 4.8 amu^½ Å in mass-weighted distance, and give 1.45 eV to phonons, so the emission peaks at 2.91 eV. Of that relaxation, 0.40 eV is the correction for the cell's size, mostly for the ions' polarisation beyond it. The motion and its forces are only those within the cell. By the forces that set off that motion, the phonons' mean energy is 63 meV, and so the Huang–Rhys factor is 23. That makes the band 0.71 eV wide at half its height in the cold, and 0.78 eV at 300 K. The two states' parabolas cross 1.5 eV up, which is the classical barrier to capture without light. Any error in HSE06's gap passes into these energies.", "A hole traps itself beside it by 1.18 eV, and in the perfect crystal by 1.18 eV, so the defect hardly binds it, and the energy and levels at a charge of 0 aren't counted.", "These numbers aren't settled, and are only for information. With the Fermi level at the valence-band top, the formation energy came out at 1.17 eV at a charge of 0. A localised carrier's energy is from an orbital of the distorted cell without it, and moves with its band edge from r²SCAN to HSE06. Counted from the valence-band top, the runs put the level (+1/0) at 1.04 eV and the level (0/−1) at 1.18 eV.", "O₂ is taken as no richer than at 1000 K and 1 bar, and all else is at 0 K. With the Fermi level less than 3.19 eV below the conduction-band bottom its energy is below zero, so it would form until it had pushed the Fermi level back.", "The remaining notes are on the crystal's structure and ground state.", "The ground state's band edges weren't searched for again with spin–orbit coupling, so its gap with that may be too wide.", "Without spin–orbit coupling, a wide gap in r²SCAN of an oxide of Bi is typically within about 10% of the measured edge of absorption."]}, "run_times": {"this_property": ["Our DFT code, r²SCAN single point (50 atoms, 16 k-points): 9 s on 16 vCPUs (AMD EPYC).", "Our DFT code, HSE06 single point with band energies (50 atoms, 9 k-points, bands at 2 k-points): 3.1 min on 16 vCPUs (AMD EPYC).", "Our DFT code, r²SCAN single point with band energies (50 atoms, 32 k-points, bands at 4 k-points): 10 s on 16 vCPUs (AMD EPYC).", "Our DFT code, r²SCAN DFPT Γ-point phonons, permittivity and Born charges with their ground state (50 atoms, 16 k-points, further k-points of its own for the field's response): 2.1 min on 16 vCPUs (AMD EPYC).", "pydefect, finite-size charge corrections, 18 runs: 2 to 4 s each on 4 vCPUs, summing to 46 s.", "Its runs, timed or not, include those on the perfect crystal, and any on an element, but not those behind its hull of competing phases."]}}